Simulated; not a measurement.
{"step": "Rh(CH3)(PF3)2* + H* → Rh(PF3)2* + CH4*", "face": "Rh(100)", "about": "Part of a network of reactions for the thermal atomic layer deposition of Rh on itself. The slab was cut from the crystal at rev-vdW-DF2's lattice (a = 3.811 Å), and is 7.6 Å thick, with its lowest 60% of atoms held. In rev-vdW-DF2 its surface energy is 14% above that of the lowest face that was tried, (111). In rev-vdW-DF2's tests of this slab with Cl, CO and an adatom, a finer k-mesh than the energies' moved an energy of adsorption by up to 0.01 eV (0.6%), a wider cell (where the site was the same) by 0.007 eV (0.4%), and more held layers by 0.02 eV (1.1%), where the percentages are of those energies' mean size.", "method": "Plane-wave PAW DFT in our DFT code. rev-vdW-DF2 made the structures and vibrations, from starts that learned potentials proposed, and r²SCAN+rVV10, optB88-vdW and RPBE are single points on those structures. optB88-vdW is close kin to rev-vdW-DF2, so their agreement shows little, and RPBE has no dispersion, so it binds large fragments too weakly. A star marks what is adsorbed. Each fragment is alone in its cell on a clean face, where a film that grows is crowded and rough. Energies are electronic, with no zero-point energy unless they say so. The slab is Rh125, with its lowest 75 atoms held, in a cell of 1.82 nm² by 25 Å, with a dipole correction. Its k-mesh is 2×2 shifted for structures and 3×3 shifted for energies, which are extrapolated from a Gaussian smearing of 0.2 eV. Each energy had a search for lower electronic states. rev-vdW-DF2's also tested for a magnet, and the other methods have spin only where it found one. Wavenumbers are with the slab held still, so by the reduced mass the stretch of a bond to one of its atoms is too low, by up to about half where that atom is much the lighter. Reactants and products are each at their lowest found, and apart, from runs that aren't among those timed here. Atoms count as bonded within 1.22 times the sum of their covalent radii plus 0.1 Å, and hollows of different stacking aren't told apart.", "search": "The learned potential PET-MAD began 18 scans and 40 guesses with the bonds half made, and refined the lowest, which it also tried at 24 other places. Another learned potential climbed from 32 copies of the lowest tops. A second search began from a low pose of Rh(CH3)(PF3)2* that DFT had relaxed. DFT tried 4 of the lowest paths, and a lower one may exist. Moves between sites and conformers are taken to be faster than the step. One calculator jumped between all these structures, which is the likely cause of any warning on its trajectory's energy.", "known_errors": ["Against 15 barriers of small molecules on Ru, Rh, Ir and NiAl, derived from measurements (three are those of functionals that match molecular beams, one of them RPBE), the mean absolute error was 0.41 eV (46% of the mean size) in rev-vdW-DF2, 0.50 (55%) in r²SCAN+rVV10, 0.35 (39%) in optB88-vdW and 0.16 (18%) in RPBE. On average rev-vdW-DF2 put the 7 from the gas 0.56 eV (77%) too low, the 5 splittings on the surface 0.29 eV (31%) too low and the 3 recombinations 0.28 eV (22%) too high. In rev-vdW-DF2, 29 differences between them of over 0.2 eV (0.87 on average) were 58% off, and 86% had the right sign. So rev-vdW-DF2 missed our pass mark (0.2 eV and 25%, with differences under 50% off and 85% right in sign). RPBE met it. Trends between faces are barely tested. No measured case had a halogen, a precursor or a large ligand, or was on Mo or a silicide.", "In all 26 whole reactions that were checked against tabulated enthalpies (of metal halides, carbonyls and RuO₄), all four methods put the way from the gaseous precursor to the film too far uphill, by a mean 1.6 to 1.9 eV a molecule (47% to 57% of the mean size). Their spread doesn't show this error, and how it's shared among the steps is unknown.", "A random 162 steps were searched again on PET-MAD alone, about three times as hard and from another seed. In rev-vdW-DF2 its top was over 0.1 eV lower (about 14% of a typical barrier) in 24, and that much higher in 11. Only 10 of the lower ones were converged saddles that lead to the products, and those were at most 0.5 eV lower.", "As a test of the program alone, VASP made r²SCAN+rVV10 single points on the same structures for 1099 steps of smaller fragments without spin. Its barriers differed from our DFT code's by a mean 0.004 eV (0.6% of their mean size), and by at most 0.03."], "outcome": "The top is a saddle that was converged on DFT's forces, with a negative curvature along its mode. DFT relaxations from its two sides gave the structures before and after it. Those could stop at 0.05 eV/Å, so either may be a shelf and no true minimum.", "top_above_the_reactants_eV": {"rev-vdW-DF2": 0.71, "r²SCAN+rVV10": 0.86, "optB88-vdW": 0.68, "RPBE": 0.53, "range": "0.33 eV, 47% of their mean size (0.18 eV without RPBE)"}, "reaction_energy_eV": {"rev-vdW-DF2": 0.03, "r²SCAN+rVV10": 0.03, "optB88-vdW": -0.02, "RPBE": -0.14, "range": "0.17 eV, of values near zero (0.05 eV without RPBE)", "signs": "too near zero to tell"}, "rates": {"about": "By transition-state theory, at kT/h over the highest in free energy of the top and the two sides, with no tunnelling, diffusion or count of equivalent paths. Where two fragments meet, a constant is per site, and is to be multiplied by both coverages. The adsorbate's atoms vibrate harmonically on a rigid slab, with imaginary modes and those under 50 cm⁻¹ raised to that, which understates the entropy of what is loosely bound.", "°C": [200, 300, 400], "forward": {"rev-vdW-DF2_zero_point_change_to_the_top_eV": 0.02, "rev-vdW-DF2_prefactor_over_the_top_at_300_°C_per_s": "1.8e+13", "log10_rate_constant_per_s": {"rev-vdW-DF2": [5.4, 6.8, 7.8], "r²SCAN+rVV10": [3.8, 5.5, 6.7], "optB88-vdW": [5.7, 7.1, 8.1], "RPBE": [7.4, 8.4, 9.2], "range": [3.6, 2.9, 2.5], "range_without_RPBE": [1.9, 1.6, 1.4]}}, "backward": {"rev-vdW-DF2_zero_point_change_to_the_top_eV": -0.07, "rev-vdW-DF2_prefactor_over_the_top_at_300_°C_per_s": "6.7e+10", "log10_rate_constant_per_s": {"rev-vdW-DF2": [4.4, 5.5, 6.3], "r²SCAN+rVV10": [2.8, 4.2, 5.1], "optB88-vdW": [4.2, 5.3, 6.1], "RPBE": [4.6, 5.7, 6.4], "range": [1.8, 1.5, 1.3], "range_without_RPBE": [1.6, 1.3, 1.2]}}}, "in_rev-vdW-DF2": {"apart": {"Rh(CH3)(PF3)2*": "Rh to 4 Rh; C to 1 Rh; P to 2 Rh", "H*": "H to 2 Rh", "Rh(PF3)2*": "Rh to 4 Rh; P to 2 Rh (×2)", "CH4*": "no bond to the slab"}, "along_the_path": {"before": {"eV_against_the_top_on_the_structures_mesh": -0.44, "parting_Rh1–C2_Å": 2.1, "forming_C2–H14_Å": 2.5, "bonded": "Rh to 4 Rh; P to 1 Rh; H to 1 Rh"}, "top": {"eV_against_the_top_on_the_structures_mesh": 0.0, "parting_Rh1–C2_Å": 2.22, "forming_C2–H14_Å": 1.58, "bonded": "Rh to 4 Rh; P to 2 Rh; H to 1 Rh"}, "after": {"eV_against_the_top_on_the_structures_mesh": -0.56, "parting_Rh1–C2_Å": 2.95, "forming_C2–H14_Å": 1.12, "bonded": "Rh to 4 Rh; P to 1 Rh"}}, "at_the_top": {"bonds_to_the_slab_Å": {"Rh1–Rh(s)": [2.54, 2.66, 2.68, 2.72], "P7–Rh(s)": [2.17, 2.97], "H14–Rh(s)": [1.89]}, "own_bonds_Å": {"Rh1–C2": 2.22, "F6–P7": 1.59, "P7–F8": 1.59, "P7–F9": 1.6, "Rh1–P11": 2.2, "F10–P11": 1.58, "P11–F12": 1.59, "P11–F13": 1.58, "Rh1–H14": 1.71}, "bader_charge_e": -0.04, "bader_charges_e": {"Rh1": 0.07, "C2": -0.17, "F6": -0.8, "P7": 2.34, "F8": -0.8, "F9": -0.81, "F10": -0.8, "P11": 2.39, "F12": -0.79, "F13": -0.81}, "work_function_eV": {"clean": 5.37, "with_it": 5.37}, "d_band_centre_of_the_bonded_atoms_when_clean_eV": -1.69, "largest_move_of_a_slab_atom_Å": 0.21, "wavenumbers_cm-1": "830i 19 33 36 45 49 69 83 93 107 130 152 155 167 181 196 201 206 252 328 334 340 354 404 434 480 488 750 765 782 785 794 803 817 851 1170 1347 1411 1582 2952 3030 3069", "structure_Å": "Rh1 0.00 0.00 1.86; C2 0.45 -1.61 3.32; H3 -0.56 -2.00 3.52; H4 1.12 -2.47 3.17; H5 0.83 -0.99 4.14; F6 0.96 3.03 3.07; P7 2.04 2.29 2.17; F8 2.43 1.18 3.24; F9 3.26 3.26 2.55; F10 -1.95 2.42 3.17; P11 -1.59 0.88 3.10; F12 -1.39 0.67 4.66; F13 -3.06 0.31 3.01; H14 1.04 -1.36 1.88; Rh(s) -1.26 -1.21 0.02; Rh(s) -1.26 1.53 0.05; Rh(s) 1.51 -1.23 0.05; Rh(s) 1.51 1.55 0.20; Rh(s) 1.47 4.24 -0.01"}}, "notes": ["Whatever has over nine atoms other than H is in a wider cell than the rest. Each energy is taken against its own cell's clean slab."], "doubts": ["Some of these results are doubtful; see the notes after them."], "notes_on_the_results": {"doubts": ["Rh(CH3)(PF3)2* is 0.18 eV higher in rev-vdW-DF2 in the lowest pose found with no bond past the usual limit.", "Rh(PF3)2* has a ligand that touches its Rh only by another atom than the usual P, which is 3.09 Å away.", "Rh(PF3)2* has a ligand that touches its Rh only by another atom than the usual P, which is 3.09 Å away."]}, "run_times": ["a search for a fragment's poses with the learned potential PET-MAD (138 atoms): 1,337 s on 16 vCPUs (Intel Xeon).", "a search for a step's saddles with the learned potential PET-MAD, 2 runs (139 atoms): 3,573 to 4,883 s each on 16 vCPUs (AMD EPYC, Intel Xeon).", "rev-vdW-DF2 search for a saddle and its ends in our DFT code, with the learned potential PET-MAD choosing the steps, 3 runs (139 atoms): 2,366 to 4,139 s each on 16 vCPUs (AMD EPYC, Intel Xeon).", "rev-vdW-DF2 relaxation of a slab in our DFT code (125 atoms): 209 s on 16 vCPUs (Intel Xeon).", "a run of our DFT code that needed more memory, 2 runs (125 to 139 atoms): 329 to 912 s each on 16 vCPUs (AMD EPYC, Intel Xeon).", "rev-vdW-DF2 single point on a slab in our DFT code, with a search for lower electronic states, 2 runs (125 to 139 atoms): 546 to 1,073 s each on 32 vCPUs (AMD EPYC, Intel Xeon).", "r²SCAN+rVV10 single point on a slab in our DFT code, with a search for lower electronic states, 2 runs (125 to 139 atoms): 504 to 561 s each on 16 vCPUs (AMD EPYC, Intel Xeon).", "optB88-vdW single point on a slab in our DFT code, with a search for lower electronic states, 2 runs (125 to 139 atoms): 151 to 292 s each on 16 vCPUs (AMD EPYC).", "RPBE single point on a slab in our DFT code, with a search for lower electronic states, 2 runs (125 to 139 atoms): 261 to 285 s each on 16 vCPUs (Intel Xeon).", "rev-vdW-DF2 single point on a slab in our DFT code, with a search for lower electronic states (125 atoms): 210 s on 16 vCPUs (Intel Xeon).", "searches for saddles and their ends with a learned potential, and not DFT (139 atoms): 14 s on one shared H100.", "rev-vdW-DF2 force constants of an adsorbate by finite differences in our DFT code, 3 runs (139 atoms): 1,082 to 2,683 s each on 16 vCPUs (AMD EPYC, Intel Xeon)."]}